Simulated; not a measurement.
{"material": "Cu(111) on MoO₃(100) (molybdite structure)", "family": "metal films on oxides and halides", "design": {"metal": "Cu(111)", "substrate": "MoO3(100)"}, "interface": "Cu(111) on MoO₃(100) (molybdite structure)", "metal_structure": "fcc", "model": "A clean film on a clean face, at 0 K. It is strained to a common cell with at least six of its atoms to a layer, and never to a smaller one or a multiple of that, even where the two lattices match, so it usually meets the face at many different sites. The work of adhesion is the work to part them, or twice the metal's surface energy if that is less. The contact angle follows from it by the Young–Dupré equation.", "method": "r²SCAN+rVV10 with PAW at 450 eV, in the DFT code. The learned potential PET-MAD searched for the face's reconstruction and the film's placing, and DFT relaxed the lowest that it found, with the ceramic's lower half held and the film's outer layers rigid. There is no dipole correction. Each material's crystal and surface energy, and an insulator's band edges, were calculated once beforehand, and aren't among this design's timed runs.", "check_against_measurements": {"summary": "The work of adhesion was compared with published wetting, mostly read at second hand (Harding 1970, Ogino 1973, Li 1992, Gladkikh 2015, and others). Nearly all is of liquid drops, whose works were divided by 0.78, the median ratio of the liquids' measured tensions to the calculated surface energies. On 46 pairs, changes were 0.73 J/m² off, against 0.84 for predicting none, but changes of substrate alone were no better than predicting none, and Fe, Co and Ni on silica came out about 1 J/m² too low. So the least change is supported only for a change of metal. A single contact angle, fitted to all pairs, does better, at 0.60. Pairs that reacted in the laboratory were left out, though some are allowed here, such as Ti on MgO. The angle was not scored, and the height and the barrier are unchecked. Three pairs that were found later, on Y₂O₃ and BaTiO₃, were missed by 0.4 to 0.6 J/m², and leave those figures nearly as they are. Only 16 of the listed crystals were compared, so the rest are unchecked, as are films of Sb, Bi and compounds.", "properties": {"work of adhesion": {"bar": "missed, with an error in a change of 0.73 J/m² where at most 0.45 was allowed, and 73% of signs right where 80% were needed", "least_change_taken_as_resolved": "0.8 J/m²"}}, "failed": {"a work of adhesion's change between two substrates": "an error in a change of 0.68 J/m², against a bar of 0.45 and 0.60 for predicting no change"}}, "warnings": ["A barrier below about 1 eV may be no barrier at all, since r²SCAN's Fermi level stops near its own conduction edge, which lies up to 0.8 eV below HSE06's.", "There is no Hubbard U, and no spin unless the metal is a magnet, so electrons that pass to the oxide's cations are poorly described."], "work_of_adhesion_J_per_m2": 0.93, "work_to_part_J_per_m2": 0.93, "work_to_part_before_sides_relax_J_per_m2": 1.59, "work_to_part_by_PET_MAD_J_per_m2": 0.83, "contact_angle_degrees": 120, "metal_surface_energy_J_per_m2": 1.85, "ceramic_surface_energy_mean_of_both_faces_J_per_m2": 0.21, "first_layer_above_highest_ceramic_atom_angstrom": 1.62, "first_layer_to_nearest_ceramic_atom": {"Cu–O": {"least_angstrom": 1.93, "mean_angstrom": 2.26}, "Cu–Mo": {"least_angstrom": 3.5, "mean_angstrom": 3.75}}, "area_angstrom2": 86.1, "film_principal_strains": [0.034, 0.0116], "angle_as_laid_between_film_shortest_in_plane_bond_and_face_shortest_repeat_degrees": 30.5, "k_mesh": [4, 3, 1], "electron_barrier_with_HSE06_edges_eV": 0.41, "ceramic_HSE06_gap_on_its_mesh_eV": 3.27, "barrier_range_over_the_middle_atoms_eV": 0.66, "barrier_definition": "The bulk's HSE06 conduction edge, lined up on the electrostatic potential at the slab's middle atoms, less the slab's r²SCAN+rVV10 Fermi level. The range is the span of those atoms' line-ups. That span is between single sites of a thin, relaxed slab, and isn't the mean's error. In 101 test designs the innermost atoms alone moved the mean by at most about 0.25 eV.", "bulk_HSE06_and_r2SCAN_edges_seconds_on_16_CPUs": 131, "structure_relaxed_by_PET_MAD": {"cell_angstrom": [[0.0, 7.81, 0.0], [-11.03, -3.905, 0.0], [0.0, 0.0, 32.103]], "elements": ["O", "O", "O", "O", "O", "O", "Mo", "Mo", "Mo", "Mo", "Mo", "Mo", "O", "O", "O", "O", "O", "O", "O", "O", "O", "O", "O", "O", "O", "O", "O", "O", "O", "O", "O", "O", "O", "O", "O", "O", "Mo", "Mo", "Mo", "Mo", "Mo", "Mo", "O", "O", "O", "O", "O", "O", "O", "O", "O", "O", "O", "O", "Mo", "Mo", "Mo", "Mo", "Mo", "Mo", "O", "O", "O", "O", "O", "O", "O", "O", "O", "O", "O", "O", "O", "O", "O", "O", "O", "O", "O", "O", "O", "O", "O", "O", "Mo", "Mo", "Mo", "Mo", "Mo", "Mo", "O", "O", "O", "O", "O", "O", "Cu", "Cu", "Cu", "Cu", "Cu", "Cu", "Cu", "Cu", "Cu", "Cu", "Cu", "Cu", "Cu", "Cu", "Cu", "Cu", "Cu", "Cu", "Cu", "Cu", "Cu", "Cu", "Cu", "Cu", "Cu", "Cu", "Cu", "Cu", "Cu", "Cu", "Cu", "Cu", "Cu", "Cu", "Cu", "Cu", "Cu", "Cu", "Cu", "Cu", "Cu", "Cu", "Cu", "Cu", "Cu", "Cu", "Cu", "Cu", "Cu", "Cu", "Cu", "Cu", "Cu", "Cu", "Cu", "Cu", "Cu", "Cu", "Cu", "Cu"], "positions_angstrom": [[-4.598, 2.086, 5.5], [-4.598, 5.991, 5.5], [-0.921, 2.086, 5.5], [-0.921, 5.991, 5.5], [-8.274, -1.819, 5.5], [-8.274, 2.086, 5.5], [-4.598, 2.25, 7.159], [-4.598, 6.155, 7.159], [-0.921, 2.25, 7.159], [-0.921, 6.155, 7.159], [-8.274, -1.655, 7.159], [-8.274, 2.25, 7.159], [-4.598, 0.08, 7.38], [-4.598, 3.985, 7.38], [-0.921, 0.08, 7.38], [-0.921, 3.985, 7.38], [-8.274, 3.985, 7.38], [-8.274, 0.08, 7.38], [-6.436, 1.951, 7.696], [-6.436, -1.954, 7.696], [-2.76, 1.951, 7.696], [-2.76, 5.856, 7.696], [-10.113, -1.954, 7.696], [-10.113, 1.951, 7.696], [-4.597, 1.953, 9.528], [-4.597, 5.858, 9.528], [-0.921, 1.953, 9.528], [-0.921, 5.858, 9.528], [-8.274, -1.952, 9.528], [-8.274, 1.953, 9.528], [-6.436, 3.826, 9.838], [-6.436, -0.08, 9.838], [-2.759, 3.826, 9.838], [-2.759, -0.08, 9.838], [-10.112, -0.08, 9.838], [-10.112, 3.826, 9.838], [-6.435, 1.65, 10.062], [-6.435, -2.256, 10.062], [-2.759, 1.65, 10.062], [-2.759, 5.555, 10.062], [-10.112, -2.256, 10.062], [-10.112, 1.65, 10.062], [-6.434, 1.818, 11.723], [-6.434, -2.087, 11.723], [-2.758, 1.818, 11.723], [-2.758, 5.723, 11.723], [-10.111, -2.087, 11.723], [-10.111, 1.818, 11.723], [-4.565, 3.784, 12.539], [-4.558, -0.128, 12.534], [-0.926, 3.761, 12.563], [-0.928, -0.143, 12.564], [-8.327, -0.127, 12.536], [-8.32, 3.781, 12.54], [-4.592, 3.618, 14.19], [-4.592, -0.287, 14.185], [-0.93, 3.613, 14.213], [-0.932, -0.293, 14.214], [-8.301, -0.286, 14.187], [-8.301, 3.617, 14.19], [-4.582, 1.869, 14.419], [-4.582, 5.776, 14.426], [-0.924, 1.865, 14.473], [-0.936, 5.77, 14.472], [-8.311, -2.035, 14.426], [-8.309, 1.869, 14.423], [-6.447, -0.006, 14.756], [-6.447, 3.881, 14.773], [-2.747, -0.009, 14.864], [-2.747, 3.882, 14.865], [-10.144, 3.878, 14.867], [-10.146, -0.006, 14.868], [-4.613, 3.873, 16.555], [-4.614, -0.017, 16.537], [-0.931, 3.887, 16.778], [-0.934, -0.024, 16.772], [-8.279, -0.018, 16.542], [-8.281, 3.875, 16.566], [-6.447, 2.02, 16.928], [-6.446, -1.882, 16.828], [-2.778, 2.0, 17.017], [-2.785, 5.908, 16.958], [-10.114, -1.901, 16.944], [-10.111, 1.999, 17.037], [-6.446, 0.282, 16.983], [-6.446, 4.2, 16.984], [-2.797, 0.258, 17.076], [-2.79, 4.172, 17.074], [-10.105, 4.176, 17.075], [-10.096, 0.256, 17.08], [-6.444, -0.003, 18.718], [-6.438, 4.042, 18.739], [-3.003, 0.003, 18.84], [-2.965, 3.99, 18.85], [-9.948, 4.018, 18.855], [-9.9, -0.022, 18.844], [-4.204, -0.647, 20.47], [-4.268, 1.97, 20.61], [-6.449, 0.675, 20.52], [-8.69, -0.643, 20.474], [-10.915, -1.934, 20.559], [-2.034, 0.68, 20.5], [-4.208, 4.591, 20.486], [-6.451, 3.258, 20.503], [-8.643, 1.969, 20.614], [-10.861, 0.688, 20.491], [-2.036, 3.26, 20.49], [-6.459, -1.939, 20.516], [-8.688, -3.224, 20.493], [-10.862, 3.249, 20.483], [-1.999, 5.874, 20.569], [-2.75, -0.629, 22.54], [-2.73, 1.974, 22.529], [-4.956, 0.643, 22.531], [-7.18, -0.636, 22.506], [-9.36, -1.931, 22.514], [-11.582, -3.248, 22.517], [-2.751, 4.572, 22.542], [-4.958, 3.297, 22.529], [-7.126, 1.974, 22.518], [-9.366, 0.654, 22.546], [-11.585, -0.62, 22.515], [-4.944, -1.929, 22.476], [-7.177, 4.576, 22.51], [-9.366, 3.285, 22.546], [-11.547, 1.975, 22.501], [-1.248, -0.63, 24.547], [-1.248, 1.974, 24.547], [-3.454, 0.672, 24.547], [-5.66, -0.63, 24.547], [-7.866, -1.931, 24.547], [-10.071, -3.233, 24.547], [-1.248, 4.577, 24.547], [-3.454, 3.276, 24.547], [-5.66, 1.974, 24.547], [-7.866, 0.672, 24.547], [-10.071, -0.63, 24.547], [-3.454, 5.879, 24.547], [-5.66, 4.577, 24.547], [-7.866, 3.276, 24.547], [-10.071, 1.974, 24.547], [-4.189, -0.63, 26.603], [-4.189, 1.974, 26.603], [-6.395, 0.672, 26.603], [-8.601, -0.63, 26.603], [-10.807, -1.931, 26.603], [-1.983, 0.672, 26.603], [-4.189, 4.577, 26.603], [-6.395, 3.276, 26.603], [-8.601, 1.974, 26.603], [-10.807, 0.672, 26.603], [-1.983, 3.276, 26.603], [-6.395, -1.931, 26.603], [-8.601, -3.233, 26.603], [-10.807, 3.276, 26.603], [-1.983, 5.879, 26.603]]}, "structure_relaxed_by_DFT": {"cell_angstrom": [[0.0, 7.81, 0.0], [-11.03, -3.905, 0.0], [0.0, 0.0, 32.103]], "elements": ["O", "O", "O", "O", "O", "O", "Mo", "Mo", "Mo", "Mo", "Mo", "Mo", "O", "O", "O", "O", "O", "O", "O", "O", "O", "O", "O", "O", "O", "O", "O", "O", "O", "O", "O", "O", "O", "O", "O", "O", "Mo", "Mo", "Mo", "Mo", "Mo", "Mo", "O", "O", "O", "O", "O", "O", "O", "O", "O", "O", "O", "O", "Mo", "Mo", "Mo", "Mo", "Mo", "Mo", "O", "O", "O", "O", "O", "O", "O", "O", "O", "O", "O", "O", "O", "O", "O", "O", "O", "O", "O", "O", "O", "O", "O", "O", "Mo", "Mo", "Mo", "Mo", "Mo", "Mo", "O", "O", "O", "O", "O", "O", "Cu", "Cu", "Cu", "Cu", "Cu", "Cu", "Cu", "Cu", "Cu", "Cu", "Cu", "Cu", "Cu", "Cu", "Cu", "Cu", "Cu", "Cu", "Cu", "Cu", "Cu", "Cu", "Cu", "Cu", "Cu", "Cu", "Cu", "Cu", "Cu", "Cu", "Cu", "Cu", "Cu", "Cu", "Cu", "Cu", "Cu", "Cu", "Cu", "Cu", "Cu", "Cu", "Cu", "Cu", "Cu", "Cu", "Cu", "Cu", "Cu", "Cu", "Cu", "Cu", "Cu", "Cu", "Cu", "Cu", "Cu", "Cu", "Cu", "Cu"], "positions_angstrom": [[-4.598, 2.086, 5.5], [-4.598, 5.991, 5.5], [-0.921, 2.086, 5.5], [-0.921, 5.991, 5.5], [-8.274, -1.819, 5.5], [-8.274, 2.086, 5.5], [-4.598, 2.25, 7.159], [-4.598, 6.155, 7.159], [-0.921, 2.25, 7.159], [-0.921, 6.155, 7.159], [-8.274, -1.655, 7.159], [-8.274, 2.25, 7.159], [-4.598, 0.08, 7.38], [-4.598, 3.985, 7.38], [-0.921, 0.08, 7.38], [-0.921, 3.985, 7.38], [-8.274, 3.985, 7.38], [-8.274, 0.08, 7.38], [-6.436, 1.951, 7.696], [-6.436, -1.954, 7.696], [-2.76, 1.951, 7.696], [-2.76, 5.856, 7.696], [-10.113, -1.954, 7.696], [-10.113, 1.951, 7.696], [-4.597, 1.953, 9.528], [-4.597, 5.858, 9.528], [-0.921, 1.953, 9.528], [-0.921, 5.858, 9.528], [-8.274, -1.952, 9.528], [-8.274, 1.953, 9.528], [-6.436, 3.826, 9.838], [-6.436, -0.08, 9.838], [-2.759, 3.826, 9.838], [-2.759, -0.08, 9.838], [-10.112, -0.08, 9.838], [-10.112, 3.826, 9.838], [-6.435, 1.65, 10.062], [-6.435, -2.256, 10.062], [-2.759, 1.65, 10.062], [-2.759, 5.555, 10.062], [-10.112, -2.256, 10.062], [-10.112, 1.65, 10.062], [-6.434, 1.818, 11.723], [-6.434, -2.087, 11.723], [-2.758, 1.818, 11.723], [-2.758, 5.723, 11.723], [-10.111, -2.087, 11.723], [-10.111, 1.818, 11.723], [-4.57, 3.814, 12.517], [-4.564, -0.098, 12.51], [-0.927, 3.775, 12.561], [-0.925, -0.128, 12.56], [-8.32, -0.1, 12.514], [-8.315, 3.814, 12.52], [-4.595, 3.69, 14.177], [-4.593, -0.212, 14.172], [-0.933, 3.651, 14.22], [-0.931, -0.254, 14.22], [-8.301, -0.214, 14.175], [-8.301, 3.689, 14.179], [-4.576, 1.908, 14.381], [-4.584, 5.816, 14.39], [-0.926, 1.884, 14.449], [-0.937, 5.789, 14.447], [-8.314, -1.996, 14.395], [-8.319, 1.907, 14.383], [-6.448, -0.006, 14.744], [-6.449, 3.864, 14.762], [-2.747, -0.018, 14.859], [-2.749, 3.878, 14.862], [-10.146, 3.874, 14.865], [-10.148, -0.013, 14.865], [-4.62, 3.948, 16.523], [-4.618, 0.072, 16.497], [-0.933, 3.954, 16.707], [-0.936, 0.038, 16.708], [-8.279, 0.075, 16.504], [-8.28, 3.943, 16.535], [-6.447, 2.04, 17.003], [-6.451, -1.862, 16.807], [-2.777, 2.011, 17.056], [-2.798, 5.918, 17.003], [-10.105, -1.892, 16.974], [-10.114, 2.011, 17.091], [-6.447, 0.267, 16.982], [-6.448, 4.196, 16.987], [-2.8, 0.228, 17.077], [-2.795, 4.14, 17.078], [-10.107, 4.145, 17.081], [-10.1, 0.228, 17.078], [-6.438, -0.043, 18.709], [-6.436, 4.146, 18.754], [-3.037, 0.022, 18.841], [-2.977, 4.005, 18.855], [-9.952, 4.055, 18.866], [-9.884, -0.024, 18.841], [-4.215, -0.664, 20.444], [-4.268, 1.961, 20.57], [-6.458, 0.679, 20.494], [-8.693, -0.655, 20.455], [-10.923, -1.946, 20.521], [-2.034, 0.669, 20.469], [-4.212, 4.58, 20.455], [-6.46, 3.225, 20.468], [-8.648, 1.961, 20.576], [-10.873, 0.682, 20.458], [-2.031, 3.242, 20.464], [-6.466, -1.955, 20.436], [-8.694, -3.236, 20.469], [-10.877, 3.226, 20.453], [-2.0, 5.863, 20.538], [-2.754, -0.641, 22.496], [-2.737, 1.964, 22.486], [-4.954, 0.637, 22.486], [-7.18, -0.656, 22.456], [-9.37, -1.939, 22.473], [-11.583, -3.257, 22.472], [-2.754, 4.566, 22.499], [-4.957, 3.29, 22.482], [-7.133, 1.966, 22.478], [-9.364, 0.65, 22.5], [-11.583, -0.628, 22.471], [-4.956, -1.94, 22.425], [-7.18, 4.575, 22.459], [-9.367, 3.276, 22.501], [-11.548, 1.963, 22.459], [-1.237, -0.634, 24.496], [-1.237, 1.969, 24.496], [-3.443, 0.667, 24.496], [-5.649, -0.634, 24.496], [-7.855, -1.936, 24.496], [-10.061, -3.238, 24.496], [-1.237, 4.572, 24.496], [-3.443, 3.271, 24.496], [-5.649, 1.969, 24.496], [-7.855, 0.667, 24.496], [-10.061, -0.634, 24.496], [-3.443, 5.874, 24.496], [-5.649, 4.572, 24.496], [-7.855, 3.271, 24.496], [-10.061, 1.969, 24.496], [-4.178, -0.634, 26.551], [-4.178, 1.969, 26.551], [-6.384, 0.667, 26.551], [-8.59, -0.634, 26.551], [-10.796, -1.936, 26.551], [-1.972, 0.667, 26.551], [-4.178, 4.572, 26.551], [-6.384, 3.271, 26.551], [-8.59, 1.969, 26.551], [-10.796, 0.667, 26.551], [-1.972, 3.271, 26.551], [-6.384, -1.936, 26.551], [-8.59, -3.238, 26.551], [-10.796, 3.271, 26.551], [-1.972, 5.874, 26.551]]}, "notes_on_the_results": {"warnings": ["The ceramic's highest atom, from which the height is taken, is one O that stands 0.22 Å higher than the top of the bare face. It needn't have risen alone."]}, "run_times": ["search of a film's placings with PET-MAD (156 atoms): 169 s on 16 vCPUs (AMD EPYC).", "r²SCAN+rVV10 relaxation of a slab, 5 runs (60 to 156 atoms): 66 to 1,114 s each on 16 vCPUs (AMD EPYC, Intel Xeon).", "r²SCAN+rVV10 levels of a slab (156 atoms): 175 s on 16 vCPUs (AMD EPYC)."]}